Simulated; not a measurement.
{"series": "recombinative desorption, as the reaction changes (crystal: Si; face: (001)-2×1; cover of the other sites: none; site: neighbouring atoms of two dimers in one row; a guest atom: with one Sb atom in the nearest like top site that isn't bonded to the site)", "what_changes": "the reaction", "about": "These values are gathered from the members' own records, and the series may have further members that aren't given here. A pair of members is compared in the methods that have both. The methods disagree on it if two put it in opposite orders, each by more than any stated margin, and it's otherwise too close to tell if one is within that margin. Signs are counted likewise. A percentage is null where the mean size is within the margin. Agreement between methods doesn't show that they're right.", "quantities": [{"quantity": "the reaction energy, in eV", "methods_and_checks": ["Plane-wave PAW DFT on slabs in the DFT code, with no zero-point terms. A learned potential proposed the structures, r²SCAN+rVV10 converged them, and any other method is a single point on those. This sort of step missed our check against measurements. Against 6 measured barriers to the desorption of H₂ from Si, Ge and diamond, and of HCl and HBr from Ge, with zero-point terms added and the lowest of our mechanisms for each, r²SCAN+rVV10 was off by 0.33 eV on average (15% of their mean size), and too high in 4. On the same structures the error was 0.34 eV (15%) in HSE06-D3(BJ), 0.43 eV (19%) in rev-vdW-DF2, 0.49 eV (21%) in RPBE. Of 8 differences over 0.3 eV between those cases, r²SCAN+rVV10 had the right sign in 8, and was off by 0.63 eV (39%) on average. Most of the references rest on desorption peaks with an assumed prefactor, and are uncertain by about 15%. The largest misses, on diamond, are each for one mechanism. RPBE has no dispersion term, so can put a state that dispersion binds, as it does a large adsorbed molecule, far too high. The methods' agreement is therefore also counted without it."], "members": [{"member": "Cl* + H* → HCl(g), at neighbouring atoms of two dimers in one row (Si–Cl and Si–H)", "r²SCAN+rVV10": 2.87, "HSE06-D3(BJ)": 2.77, "rev-vdW-DF2": 2.44, "RPBE": 2.1}, {"member": "H* + H* → H₂(g), at neighbouring atoms of two dimers in one row (Si–H and Si–H)", "note": "Its own record lists a doubt. In one of its states a bare dimer is flat, and the methods disagree on what that costs.", "r²SCAN+rVV10": 2.03, "HSE06-D3(BJ)": 1.94, "rev-vdW-DF2": 1.58, "RPBE": 1.45}], "agreement": {"margin": 0.03, "all methods but RPBE": {"on_each_member's_sign": {"agree": 2, "disagree": 0}, "on_each_pair's_order": {"agree": 1, "disagree": 0}}, "all methods": {"on_each_member's_sign": {"agree": 2, "disagree": 0}, "on_each_pair's_order": {"agree": 1, "disagree": 0}}, "HSE06-D3(BJ) against r²SCAN+rVV10": {"on_each_member's_sign": {"agree": 2, "disagree": 0}, "on_each_pair's_order": {"agree": 1, "disagree": 0}, "mean_difference": -0.095, "mean_absolute_difference_as_percent_of_the_mean_size": 3.9, "mean_absolute_difference_in_changes_between_members_as_percent_of_their_mean_size": 1.2}, "rev-vdW-DF2 against r²SCAN+rVV10": {"on_each_member's_sign": {"agree": 2, "disagree": 0}, "on_each_pair's_order": {"agree": 1, "disagree": 0}, "mean_difference": -0.44, "mean_absolute_difference_as_percent_of_the_mean_size": 18.0, "mean_absolute_difference_in_changes_between_members_as_percent_of_their_mean_size": 2.4}, "RPBE against r²SCAN+rVV10": {"on_each_member's_sign": {"agree": 2, "disagree": 0}, "on_each_pair's_order": {"agree": 1, "disagree": 0}, "mean_difference": -0.675, "mean_absolute_difference_as_percent_of_the_mean_size": 27.6, "mean_absolute_difference_in_changes_between_members_as_percent_of_their_mean_size": 22.6}}}]}